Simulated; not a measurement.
{"formula": "HoNiGa4", "space_group": "Cmcm", "property": "Bader charges", "method": {"name": "r²SCAN, with Bader's analysis of the density", "program": "our DFT code", "known_error": "In our tests on ten compounds of lanthanides with 4f in the core, our DFT code's charge on the lanthanide was 0.03 to 0.08 e higher than VASP's, and no other element's differed by more."}, "notes": ["Sites are numbered by element in the order of the structure's list, and are given only where an element's atoms differ by 0.05 e or more.", "A Bader charge is not an oxidation state: in a salt it's usually smaller, and in an alloy it also counts how the atoms share the space.", "Our own script averages the atoms' charges, and gives any maximum of the density on a bond between two like atoms of a non-metal or metalloid to those atoms.", "Electrons between the atoms, as in an electride, count as an atom's unless the density has a maximum there.", "The remaining notes are on the crystal's structure and ground state.", "Ho is calculated as trivalent, with its 4f electrons held in the core, so their moment and levels are left out. Its PAW file is pslibrary's, regenerated with an added f projector that was set by agreement with VASP."], "values": {"mean_charges_e": {"Ho": 1.53, "Ni": -0.76, "Ga": -0.19}, "charges_of_unlike_sites_e": {"Ga1": -0.38, "Ga2": -0.2, "Ga3": -0.09}, "mean_basin_volumes_Å3": {"Ho": 16.2, "Ni": 14.4, "Ga": 17.2}}, "structure": {"cell": {"a": 4.046, "b": 15.08, "c": 6.528}, "sites": [["Ho", "4c", 0, 0.3803, 0.25], ["Ni", "4c", 0, 0.7244, 0.25], ["Ga", "4a", 0, 0, 0], ["Ga", "4c", 0, 0.5707, 0.25], ["Ga", "8f", 0, 0.1856, 0.0519]], "relaxed_in": "r²SCAN", "starting_structure": "a measured one from the Crystallography Open Database"}, "ground_state": {"method": "r²SCAN", "program": "our DFT code", "energy_above_hull_meV_per_atom": 0, "magnetic_order_without_4f_moments": "none"}, "run_times": {"this_property": ["Our DFT code, r²SCAN single point with Bader charges (12 atoms, 480 k-points): 19 s on 16 vCPUs (AMD EPYC)."]}}